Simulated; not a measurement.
{"formula": "Sc4PdPt2", "space_group": "R-3m", "property": "optical response and colour of a metal", "method": {"name": "r²SCAN", "program": "dft", "known_error": "In our tests on 21 metals, its reflectance near 633 nm missed the measured one by 4 percentage points in the median, but by 19 to 28 in copper, TiN and AuAl₂, and in an earlier test by 38 in VN."}, "notes": ["The spectrum is that of independent particles, without local fields or spin–orbit coupling. The free electrons' damping isn't calculated, but taken as 0.1 eV. The transitions between bands are smeared by 0.1 eV, and their lifetimes, which would smooth peaks and dips, are left out.", "A reflectance is a flat surface's at normal incidence, and the colour is that of its mirror reflection in daylight. They and ε are means over polarisations. The film is free-standing and has that mean ε, and the sunlight is AM1.5G. The sphere is far smaller than the wavelength, and a value for a range is a mean over photon energy. The dip is the lowest clear local minimum from 390 to 750 nm, and its place is only rough.", "The lowest plasmon is taken as the first energy at which ε₁ rises through zero with an ε₂ under 2, or under 5 if that zero is sharp. The strongest peak of energy loss can lie far higher. Over 8 eV ε₁ often grazes zero, so the plasmon can be many eV wide, and another zero could have counted. Its energy hasn't been tested against measurement."], "values": {"unscreened_plasma_energy_of_free_electrons_eV": 3.41, "least_unscreened_plasma_energy_over_polarisations_eV": 3.26, "polarisation_of_plasmon_and_onset": "none, as they are those of the mean ε", "lowest_plasmon_eV": 11.75, "interband_onset_eV": null, "reflectance_percent": {"450 nm": 31, "550 nm": 41, "633 nm": 50, "650 nm": 53}, "permittivity_at_633_nm": {"ε1": -3.2, "ε2": 10}, "dip_in_reflectance": {"wavelength_nm": 410, "reflectance_percent": 29}, "interband_ε2": {"0.5 eV": 38, "0.75 eV": 37, "1 eV": 39, "1.25 eV": 27, "1.5 eV": 21, "2 eV": 9.6, "3 eV": 6.6, "5 eV": 11}, "plasmonic_quality_−ε1/ε2_at_633_nm": 0.32, "colour_CIELAB": {"L*": 71, "a*": 2, "b*": 12, "C*": 12}, "sunlight_absorbed_by_an_opaque_piece_percent": 47, "daylight_through_a_10_nm_film_percent": 43, "width_of_hyperbolic_range_eV": 0.0, "absorption_of_a_small_sphere_in_water_um2_per_um3": {"400 to 700 nm": 23, "700 to 1350 nm": 6.2}, "mean_interband_ε2_from_800_to_2500_nm": 33}, "structure": {"cell": {"a": 4.606, "c": 22.335}, "sites": [["Sc", "6c", 0, 0, 0.1275], ["Sc", "6c", 0, 0, 0.3781], ["Pd", "3a", 0, 0, 0], ["Pt", "6c", 0, 0, 0.2511]], "relaxed_in": "r²SCAN", "starting_structure": "a calculated one from the Alexandria database"}, "ground_state": {"method": "r²SCAN", "program": "dft", "energy_above_hull_meV_per_atom": 12, "magnetic_order": "none"}, "notes_on_the_results": {"notes": ["The free electrons' plasma energy is 3.41 eV (3.5 across c and 3.3 along c). The mean ε₁ first rises through zero at 0.67 eV, but with an ε₂ of 40 that is too damped to count as a plasmon. The lowest zero that is sharp, or has little loss, is the plasmon at 11.75 eV.", "Up to 8 eV, the mean ε₂ of the transitions between bands has a local peak of 11 at 4.8 eV. It is already over 1 at 0.3 eV, the lowest energy that is looked at, so no onset is given. A clear window, in which it stays under 1 just above the plasmon, is looked for only where the plasmon lies under 5 eV.", "Between 0.5 and 5 eV, a small sphere of it in water absorbs with its most prominent peak at 2.64 eV, where its cross-section for each volume is 28 μm² per μm³ and ε is 0.02 + 6.9i for the polarisation that absorbs most. By 5 eV that cross-section has risen further, to 41. The sphere's plasmon needs ε₁ near −3.5 and a small ε₂.", "From 2.22 eV to 2.63 eV, ε₁ is negative for one polarisation and positive for another, and that is the widest of several such stretches. But to count as hyperbolic it has to be larger in size than ε₂ in both, and no such range is 0.05 eV wide. Within that stretch it comes nearest at 2.52 eV, where ε is 1.0 + 8.2i across c and −0.67 + 8.3i along c."]}, "run_times": {"this_property": ["r²SCAN single point with independent-particle optics (7 atoms, 500 k-points, 75 empty bands): 15 min on 4 vCPUs (AMD EPYC)."]}}